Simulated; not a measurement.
{"formula": "LiTl3F6", "space_group": "Fm-3m", "property": "effective masses", "method": {"name": "r²SCAN without spin–orbit coupling or phonons, as the bare bands' conductivity masses, averaged over each edge's carriers at 300 K", "program": "The DFT code and BoltzTraP2 26.3.1"}, "notes": ["The distance to the next band is the least at one k-point, among the states within 0.1 eV of the edge.", "Spin–orbit coupling on its heavy atoms can change the masses markedly.", "The remaining notes are on the crystal's structure and ground state.", "The gap of a halide in r²SCAN is typically 25 to 35% too narrow, by our tests."], "caution": "Some of these results are doubtful; see the notes after them.", "structure": {"cell": {"a": 8.49}, "sites": [["Li", "4a", 0, 0, 0], ["Tl", "4b", 0.5, 0.5, 0.5], ["Tl", "8c", 0.25, 0.25, 0.25], ["F", "24e", 0.244, 0, 0]], "relaxed_in": "r²SCAN", "starting_structure": "a calculated one from the Alexandria database"}, "values": {"electron_mass_mₑ": 3.1, "electron_density_of_states_mass_mₑ": 5.1, "effective_density_of_conduction_states_at_300_K_per_cm3": 2.9e+20, "conduction_bottom_at": "X", "distance_to_the_next_conduction_band_eV": 1.83, "hole_mass_mₑ": 2.1, "hole_density_of_states_mass_mₑ": 12, "effective_density_of_valence_states_at_300_K_per_cm3": 1e+21, "valence_top_at": "X", "distance_to_the_next_valence_band_eV": 0.0}, "ground_state": {"method": "r²SCAN", "program": "dft", "energy_above_hull_meV_per_atom": 10, "magnetic_order": "none"}, "notes_on_the_results": {"on_the_method": {"known_error": "We have no test on bands as narrow as its electrons', whose masses depend strongly on the functional, and whose real carriers often hop as small polarons, while in our tests the holes' masses of nine semiconductors were 13% off HSE06's."}}, "run_times": {"this_property": ["r²SCAN single point with band energies, 2 runs (10 atoms, 4×4×4 k-mesh): 7 s (bands at 20 k-points) and 11 s (bands at 89 k-points) on 4 vCPUs (Intel Xeon).", "r²SCAN single point with band energies, 3 runs (10 atoms, 4×4×4 k-mesh): from 3 s (bands at 241 k-points) to 10 s (bands at 320 k-points) on 16 vCPUs, summing to 21 s.", "BoltzTraP2, band interpolation and Boltzmann transport (10 atoms, 3 bands, 330 irreducible k-points): 4 s on 4 vCPUs (AMD EPYC).", "Together these used 7.1 vCPU-minutes."]}}